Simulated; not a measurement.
{"formula": "NaDySe2", "space_group": "R-3m", "property": "band gap under pressure", "method": {"name": "r²SCAN+rVV10, from cells of slightly less and more volume with the shape and atoms relaxed, at 0 K", "program": "our DFT code", "known_error": "In our tests of r²SCAN on nine mostly stiff crystals without moments, the gap's dE/d ln V was on average 1.0 eV from the measured one and its dE/dP 7 meV per GPa, though a soft crystal's error per GPa can be many times that; none of those tests used our PAW files with 4f in the core."}, "notes": ["With 4f held in the core, the band edges are those of the other electrons, and the real crystal may have a 4f level between them.", "The remaining notes are on the crystal's structure and ground state.", "Dy is calculated as trivalent, with its 4f electrons held in the core, so their moment and levels are left out. Its PAW file is pslibrary's, regenerated with an added f projector that was set by agreement with VASP.", "The gap in r²SCAN+rVV10 is usually too narrow, but the 4f levels that are left out, above all Pr's and Tb's, can really lie inside a wide gap, and make the real one narrower still."], "structure": {"cell": {"a": 4.103, "c": 20.584}, "sites": [["Na", "3a", 0, 0, 0], ["Dy", "3b", 0, 0, 0.5], ["Se", "6c", 0, 0, 0.2442]], "relaxed_in": "r²SCAN+rVV10", "starting_structure": "a calculated one from the Materials Project"}, "values": {"gap_slope_with_pressure_meV_per_GPa": -53.4, "gap_slope_with_log_volume_eV": 2.34, "least_direct_gap_slope_with_log_volume_eV": 1.35, "hydrostatic_bulk_modulus_GPa": 43.9}, "ground_state": {"method": "r²SCAN+rVV10", "program": "our DFT code", "energy_above_hull_meV_per_atom": 0, "band_gap_eV": 2.17, "magnetic_order_without_4f_moments": "none"}, "notes_on_the_results": {"notes": ["With 2% less and more volume (steps of 0.02 in ln V), and the shape and atoms relaxed, the pressure changes by +0.92 and −0.84 GPa, which is a bulk modulus of 43.9 GPa. Each 1% of volume changes a by 0.26% and c by 0.49%.", "The r²SCAN+rVV10 gap changes by −48 meV when squeezed and by +46 meV when stretched, so dE/d ln V is 2.34 eV and dE/dP is −53.4 meV per GPa.", "The least direct gap changes by −27 meV when squeezed and by +26 meV when stretched, so its dE/d ln V is 1.35 eV and its dE/dP is −30.7 meV per GPa."]}, "run_times": {"this_property": ["Our DFT code, r²SCAN+rVV10 relaxation in a fixed cell, 5 runs (4 atoms, 400 k-points): from 7 s (1 step) to 17 s (2 steps) on 4 vCPUs (AMD EPYC), summing to 64 s.", "Our DFT code, r²SCAN+rVV10 single point with band energies, 3 runs (4 atoms, 108 k-points, bands at 39 k-points): 6 s each on 4 vCPUs (AMD EPYC), summing to 18 s.", "Together these used 5.5 vCPU-minutes."]}}